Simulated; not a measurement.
{"property": "XPS core-level shifts at a defect", "host": "hexagonal La₂O₃", "formula": "La2O3", "space_group": "P-3m1", "defect": "Ge on a site of La next to a vacancy of La", "symbol": "Ge_La–v_La(-2)", "charge": -2, "series": ["Core-level shifts of Ge in hexagonal La₂O₃", "Core-level shifts of the host's atoms around a guest on a site of La next to a vacancy of La in hexagonal La₂O₃"], "method": "Every value is calculated by DFT, and not measured, in the plane-wave PAW program VASP 6.6.1. The cell has 120 sites, on a lattice from r²SCAN in our DFT code, with one mean-value k-point, a cutoff of 410 eV, a finer grid for the density than usual and the PAW files Ge_d_GW, La and O. The start is the lowest state of this charge in an earlier search of many sites, shapes and spins, in r²SCAN and HSE06. Its relaxation is in the meta-GGA r²SCAN, as a closed shell. That state's bonds, charges and core levels are used to choose at most three atoms, within 5.5 Å of the defect. On that structure, r²SCAN, the screened hybrid HSE06 and the GGA PBEsol give each one's binding energy as the difference of two total energies (ΔSCF), without and with a whole core hole. Its electron leaves the cell, the valence electrons relax, and the atoms and the other core electrons are held. The hole has no spin, and there is no spin–orbit coupling. Such an energy holds a constant of the PAW file, so only its shift is given, from a reference in the same supercell. Our own code aligns each cell with the perfect one by its far atoms' core levels, and takes out the potential of a charged defect's images, as Kumagai and Oba's point charges (Phys. Rev. B 89, 195205) in the crystal's calculated static permittivity. Bader charges are from critic2, with the smooth valence density summed in the whole density's basins, so they can differ from all-electron ones. The warm-ups start from neutral atoms' density, which in a charged cell draws a harmless warning from VASP's mixer (BRMIX).", "definitions": "A positive shift is to a higher binding energy. It's that between two peaks of one sample, with one Fermi level, in the limit of few defects. A defect that moves the Fermi level also moves all the peaks together, which isn't counted. A charged defect's own potential is counted, with no screening by free carriers or by a nearby defect of the other sign. The initial-state part is from the Kohn–Sham core level in the ground state, and the screening part is the rest, which is negative where the electrons screen the hole better than at the reference. The final state is the one that an SCF with a closed shell reached, and there are no satellites, widths or intensities. Few atoms lie beside a dilute defect, so a shift doesn't show that its peak could be seen. A small v is a vacancy.", "lab_check": "This method missed its lab check, whose mark was a mean miss of 25%. On 36 shifts of a host's atom with one or two known bonds changed, r²SCAN's mean miss was 0.63 eV, or 56% of the measured shifts' mean size (59% in HSE06 and 52% in PBEsol). Of the 34 that were measured at 0.3 eV or more, it gave 33 the right sign and 1 almost no shift, but it gave the smaller shift of Si–H in silicon the wrong sign. All are lines of O, C, Si, Ge or As, so no metal's line was checked, and none was measured at a lone defect in a bulk crystal. They are of the same bond at a surface, at an interface or in a film, where its strain, screening and charge differ. Our shift was too large in 13 of the 14 where our defect was charged (mostly O–H), and too small in 15 of the 22 where it was neutral. On 6 shifts between two forms of a guest, mostly in heavily doped or implanted samples, r²SCAN's mean miss was 2.55 eV (89%), with every sign right. Most of that miss is from two shifts in SiO₂ between forms of opposite charge, which it made about 2.5 times too large.", "known_error": "In our tests in r²SCAN, a cell about twice as large moved 35 shifts at 16 charged defects by a mean 0.02 eV (1.5% of their mean size) and at most 0.08, and 12 shifts at 6 neutral ones by a mean 0.04 eV (6%) and at most 0.15, at a deep defect in silicon. A cutoff of 600 eV with harder PAW files for the light elements moved 20 shifts by a mean 0.01 eV (0.7%). Like atoms' core levels in the perfect cells differ by up to 0.04 eV, and mostly by under 0.01, so a shift of under 0.1 eV means little. Searching 61 defects again, with three times the random moves, found a lower state at 7 of their 183 stable charges (4%).", "lines": [{"line": "Ge 2p", "atom": "Ge1", "which": "the defect's own Ge", "neighbours_in_r²SCAN": "4 O at 1.76 to 1.80 Å", "Bader_charge_in_r²SCAN_e": 2.36, "against": "the line of Ge_La(+1) in the same crystal", "shift_eV": {"r²SCAN": -0.5, "HSE06": -0.52, "PBEsol": -0.48}, "agreement_between_methods": "The three methods agree on the sign. They span 0.04 eV, or 8% of their mean size.", "parts_in_r²SCAN_eV": {"initial_state": -0.51, "screening": 0.01}, "alignment_and_images_included_in_r²SCAN_eV": -0.49, "reference_sites_in_r²SCAN": [{"neighbours": "4 O at 1.77 to 1.82 Å", "Bader_charge_e": 2.36}]}, {"line": "O 1s", "atom": "O2", "which": "the O whose bonds the defect changes most, or one of several such, which is on or near a site of its own, 1.8 Å from the nearest part of the defect", "neighbours_in_r²SCAN": "1 Ge at 1.76 Å and 3 La at 2.53 to 3.06 Å", "Bader_charge_in_r²SCAN_e": -1.34, "against": "the line of O on the same kind of site in the perfect crystal", "shift_eV": {"r²SCAN": 0.82, "HSE06": 0.85, "PBEsol": 0.72}, "shift_from_the_mean_line_of_all_its_sites_eV": {"r²SCAN": 0.96, "HSE06": 0.98, "PBEsol": 0.85}, "agreement_between_methods": "The three methods agree on the sign. They span 0.13 eV, or 16% of their mean size.", "parts_in_r²SCAN_eV": {"initial_state": 0.52, "screening": 0.3}, "alignment_and_images_included_in_r²SCAN_eV": -0.52, "reference_sites_in_r²SCAN": [{"share": 0.33, "neighbours": "6 La at 2.73 Å", "Bader_charge_e": -1.44, "shift_from_the_mean_eV": -0.27}, {"is_this_atom's": true, "share": 0.67, "neighbours": "4 La at 2.37 to 2.45 Å", "Bader_charge_e": -1.37, "shift_from_the_mean_eV": 0.13}]}, {"line": "O 1s", "atom": "O7", "which": "of the O at and around the defect, the one with the largest negative initial-state shift, which is on or near a site of its own, 2.5 Å from the nearest part of the defect", "neighbours_in_r²SCAN": "3 La at 2.28 to 2.30 Å", "Bader_charge_in_r²SCAN_e": -1.33, "against": "the line of O on the same kind of site in the perfect crystal", "shift_eV": {"r²SCAN": -0.59, "HSE06": -0.64, "PBEsol": -0.6}, "shift_from_the_mean_line_of_all_its_sites_eV": {"r²SCAN": -0.46, "HSE06": -0.51, "PBEsol": -0.47}, "agreement_between_methods": "The three methods agree on the sign. They span 0.05 eV, or 8% of their mean size.", "parts_in_r²SCAN_eV": {"initial_state": -0.56, "screening": -0.03}, "alignment_and_images_included_in_r²SCAN_eV": -0.51, "reference_sites_in_r²SCAN": [{"share": 0.33, "neighbours": "6 La at 2.73 Å", "Bader_charge_e": -1.44, "shift_from_the_mean_eV": -0.27}, {"is_this_atom's": true, "share": 0.67, "neighbours": "4 La at 2.37 to 2.45 Å", "Bader_charge_e": -1.37, "shift_from_the_mean_eV": 0.13}]}], "structure_in_r²SCAN": {"shape": "One Ge lies 0.81 Å from a 7-fold site of La, with 4 O at 1.76 to 1.80 Å. A 7-fold site of La is empty, 3.18 Å from the Ge. Of the host's other atoms, these have drawn together: O–La from 3.68 to 3.06 Å.", "largest_force_eV_per_Å": 0.02, "triplet_above_the_closed_shell_at_this_structure_and_k_point_eV": 4.19, "nearest_and_most_shifted_atoms": {"columns": "atom, x, y and z (Å from the defect's middle), Bader charge (e), and initial-state shift (eV; Ge 2p, La 3d and O 1s) from its own site in the perfect crystal, or for one of the defect's own atoms from its reference", "rows": ["Ge1 0.950 -0.550 1.150 +2.36 -0.51", "O2 -0.470 0.253 1.821 -1.34 +0.52", "O3 0.938 -0.543 -0.634 -1.34 +0.17", "O4 0.996 -2.327 1.420 -1.36 +0.64", "O5 2.505 0.321 1.406 -1.36 +0.66", "O6 -0.921 2.929 -0.413 -1.33 -0.55", "O7 -2.997 -0.673 -0.381 -1.33 -0.56", "O8 -3.208 1.834 -2.740 -1.42 -0.50", "O9 1.311 1.862 -2.811 -1.41 -0.42", "O10 -1.012 -2.114 -2.751 -1.41 -0.49", "La11 2.925 0.606 -1.279 +2.09 -0.12", "La12 0.929 -2.832 -1.300 +2.09 -0.11", "O13 1.129 2.066 3.588 -1.40 -0.56", "O14 -0.967 0.514 -4.738 -1.37 -0.14", "O15 3.327 -1.867 3.518 -1.41 -0.47", "O16 -1.177 -2.040 3.652 -1.41 -0.51", "La17 2.975 2.862 -4.217 +2.07 -0.51"]}, "references": {"Ge_La(+1)": "One Ge lies 0.79 Å from a 7-fold site of La, with 4 O at 1.77 to 1.82 Å."}, "primitive_cell_Å": ["3.9352 0.0000 0.0000", "-1.9676 3.4080 0.0000", "0.0000 0.0000 6.1270"], "supercell_matrix": [[2, 4, 0], [2, -2, 0], [-1, -2, -2]], "nearest_image_Å": 13.6}, "run_times": ["r²SCAN relaxation in VASP, with core levels and a triplet's single point, 2 runs (119 to 120 atoms): 2,466 to 3,455 s each on 16 vCPUs (AMD EPYC).", "r²SCAN relaxation of the perfect cell in VASP, with core levels (120 atoms): 924 s on 16 vCPUs (AMD EPYC).", "r²SCAN single point in VASP, for Bader charges, with no result: 3,294 s on 16 vCPUs (AMD EPYC).", "r²SCAN single point in VASP, and its Bader charges in critic2 (120 atoms): 334 s on 32 vCPUs (AMD EPYC).", "r²SCAN single point in VASP, and its Bader charges in critic2, 2 runs (119 to 120 atoms): 813 to 1,294 s each on 16 vCPUs (AMD EPYC, Intel Xeon).", "r²SCAN single points without a core hole and with each, in VASP, from a semilocal warm-up, 3 runs (119 to 120 atoms): 2,161 to 3,018 s each on 16 vCPUs (AMD EPYC).", "HSE06 single point without a core hole, in VASP, from a semilocal warm-up, 3 runs (119 to 120 atoms): 1,570 to 1,922 s each on 16 vCPUs (AMD EPYC, Intel Xeon).", "HSE06 single point with a core hole, in VASP, from a semilocal warm-up, 6 runs (119 to 120 atoms): 1,311 to 2,302 s each on 16 vCPUs (AMD EPYC).", "PBEsol single points without a core hole and with each, in VASP, from a semilocal warm-up, 3 runs (119 to 120 atoms): 292 to 1,022 s each on 16 vCPUs (AMD EPYC).", "PBEsol single point without a core hole, in VASP, from a semilocal warm-up (120 atoms): 240 s on 16 vCPUs (AMD EPYC)."]}